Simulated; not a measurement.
{"formula": "Cs2AgF4", "space_group": "Cmce", "property": "relaxed structure and ground state", "method": {"name": "PBE", "program": "dft", "in_general": "The crystal is relaxed with density functional theory in a plane-wave PAW code, using PBE, a GGA functional, with spin. DFT starts from a learned potential's guess (PET-MAD or PET-OMat) where that lies near the starting structure, and from the starting structure too where the guess goes far. A few collinear magnetic orders are tried wherever a moment survives, and the relaxation keeps the starting symmetry unless such an order lowers it. All this is at 0 K, for perfectly ordered crystals, without zero-point energy, spin–orbit coupling, a Hubbard U or long-range dispersion forces.", "caveats": ["An early structure has it in I4/mmm. This is the accepted orthorhombic one, with long and short Ag–F bonds in each layer."]}, "structure": {"cell": {"a": 14.439, "b": 6.634, "c": 6.634}, "sites": [["Cs", "8d", 0.3582, 0, 0], ["Ag", "4a", 0, 0, 0], ["F", "8d", 0.1497, 0, 0], ["F", "8f", 0, 0.227, 0.227]], "relaxed_in": "PBE", "starting_structure": "a calculated one from the Materials Project", "before_relaxation": {"space_group": "Cmce", "cell": {"a": 14.291, "b": 6.435, "c": 6.434}, "sites": [["Cs", "8d", 0.3566, 0, 0], ["Ag", "4a", 0, 0, 0], ["F", "8d", 0.1494, 0, 0], ["F", "8f", 0, 0.2325, 0.2307]]}}, "values": {"volume_Å3_per_atom": 22.69, "density_g_per_cm3": 4.7, "formation_energy_eV_per_atom": -2.096, "band_gap_eV": 0.37, "least_direct_gap_eV": 1.15, "magnetic_order": "ferromagnetic", "net_spin_moment_μB_per_formula_unit": 1.0, "largest_atomic_spin_moment_μB": 0.52}, "notes_on_the_results": {"notes": ["Relaxed Cs₂AgF₄: space group Cmce, 14 atoms in the primitive cell, 22.69 Å³ per atom, 4.70 g/cm³", "Neighbours: Cs has 9 F (1 at 3.01, 4 at 3.12 and 4 at 3.32 Å). Ag has 6 F (2 at 2.13, 2 at 2.16 and 2 at 2.56 Å) [AgF₆ octahedron, uneven bonds]. F1 has 1 Ag at 2.16 Å and 5 Cs (1 at 3.01 and 4 at 3.32 Å). F2 has 2 Ag at 2.13 and 2.56 Å (180° apart) and 4 Cs at 3.12 Å. The shortest Cs–Ag distance is 3.90 Å.", "DFT ends in this structure both from the starting structure and from a learned potential's guess.", "Formation energy: −2.096 eV per atom, from bcc Cs (space group Im-3m), fcc Ag (space group Fm-3m) and F₂ molecules.", "Magnetism: undecided, since the lowest states are too close to rank with confidence. One has opposed spins and no net moment, and the results here are for another, which is ferromagnetic, with a net moment of 1.00 μB per formula unit (μ₀M = 0.073 T). The pairs that F bridges at over 140° are Ag–F–Ag at 4.69 Å (180°). The moments within atomic spheres, whose radii are about 0.4 of each atom's shortest bond and so grow with it, are Ag 0.52, F1 0.11, F2 0.12 μB.", "This is the lowest state found from nine collinear starts. On the structure relaxed from parallel spins, rougher runs with fewer k-points give the states these energies in meV per Ag, by the share of Ag–Ag pairs that are opposed: parallel, 0; none at 4.69 Å, none at 6.63 Å and all at 7.95 Å, +0.1; half at 4.69 Å, half at 6.63 Å and half at 7.95 Å, +1.5; half at 4.69 Å, half at 6.63 Å and none at 7.95 Å, +1.5; all at 4.69 Å, none at 6.63 Å and all at 7.95 Å, +16.9. With the full k-points, and relaxed only where that promised a gain, the best other state lies 0.1 meV per Ag higher. In the rougher runs, an opposed order at +1.5 meV per Ag has a gap in PBE that is 0.24 eV wider than parallel spins'. The list leaves out further states, from +1.6 up.", "Band gap (PBE): 0.37 eV, from the top of the valence bands at Γ in the majority spin to the bottom of the conduction bands at the zone-boundary point k = (1, 0, 0.5) in the other. The least direct gap within one spin is 1.15 eV, at a point near k = (0, 0.2, 0.24). Here k is in the reciprocal axes of the conventional cell."]}, "run_times": {"this_calculation": ["PBE single point, 13 runs: from 8 s (14 atoms, 36 k-points, spin-polarised, light settings) to 38 s (28 atoms, 24 k-points, spin-polarised, light settings) on 4 vCPUs, summing to 4.1 min.", "PBE single point, 5 runs (spin-polarised): from 12 s (28 atoms, 18 k-points, light settings) to 92 s (28 atoms, 96 k-points) on 16 vCPUs, summing to 2.8 min.", "PBE relaxation (14 atoms, 144 k-points, spin-polarised, 8 steps): 51 s on 16 vCPUs (Intel Xeon).", "PBE relaxation (14 atoms, 36 k-points, spin-polarised, 5 steps): 22 s on 4 vCPUs (Intel Xeon).", "PBE single point with band energies, 3 runs (14 atoms, 192 k-points, spin-polarised): from 13 s (bands at 15 k-points) to 21 s (bands at 97 k-points) on 16 vCPUs, summing to 51 s.", "Together these used 90 vCPU-minutes."]}}